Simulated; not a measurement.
{"formula": "AgCd3PS6", "space_group": "Cc", "property": "electric field gradients and quadrupole couplings", "method": {"name": "r²SCAN", "program": "dft", "known_error": "In our tests on 74 crystals, 83 quadrupole couplings of various elements lay typically 10% from the measured ones, and within 25% four times in five, though small ones can be far off."}, "notes": ["The gradients are for atoms at rest. Vzz is the tensor's principal value of largest size. A coupling is the size of eQVzz/h, for the isotope's tabulated quadrupole moment Q (Stone, IAEA, INDC(NDS)-0833, 2021). A site's number counts its element's sites in the structure's order.", "The remaining notes are on the crystal's structure and ground state.", "r²SCAN puts Cu's and Ag's filled d levels too high, so such a compound's gap is typically 0.6 to 1.1 eV too narrow, and can close."], "caution": "Some of these results are doubtful; see the notes after them.", "values": {"sites": {"Ag": {"Vzz_1e21_V_per_m2": 6.86, "asymmetry": 0.63}, "Cd1": {"Vzz_1e21_V_per_m2": 8.46, "asymmetry": 0.94}, "Cd2": {"Vzz_1e21_V_per_m2": -12.1, "asymmetry": 0.74}, "Cd3": {"Vzz_1e21_V_per_m2": 13.9, "asymmetry": 0.8}, "P": {"Vzz_1e21_V_per_m2": -0.53, "asymmetry": 0.8}, "S1": {"Vzz_1e21_V_per_m2": 17.1, "asymmetry": 0.3, "Vzz_axis": "towards a neighbouring P", "isotope": "33S", "quadrupole_coupling_size_MHz": 28.7, "highest_NQR_line_MHz": 14.6}, "S2": {"Vzz_1e21_V_per_m2": 3.14, "asymmetry": 0.99, "isotope": "33S", "quadrupole_coupling_size_MHz": 5.26, "highest_NQR_line_MHz": 3.03}, "S3": {"Vzz_1e21_V_per_m2": 17.8, "asymmetry": 0.39, "Vzz_axis": "towards a neighbouring P", "isotope": "33S", "quadrupole_coupling_size_MHz": 29.9, "highest_NQR_line_MHz": 15.3}, "S4": {"Vzz_1e21_V_per_m2": -3.55, "asymmetry": 0.72, "Vzz_axis": "at 63° to its shortest bond (to Cd)", "isotope": "33S", "quadrupole_coupling_size_MHz": 5.96, "highest_NQR_line_MHz": 3.22}, "S5": {"Vzz_1e21_V_per_m2": 17.6, "asymmetry": 0.29, "Vzz_axis": "towards a neighbouring P", "isotope": "33S", "quadrupole_coupling_size_MHz": 29.5, "highest_NQR_line_MHz": 14.9}, "S6": {"Vzz_1e21_V_per_m2": 17.4, "asymmetry": 0.4, "Vzz_axis": "towards a neighbouring P", "isotope": "33S", "quadrupole_coupling_size_MHz": 29.2, "highest_NQR_line_MHz": 15.0}}}, "structure": {"cell": {"a": 12.367, "b": 7.167, "c": 12.386, "beta": 110.93}, "sites": [["Ag", "4a", 0, 0.2061, 0], ["Cd", "4a", 0.1397, 0.4383, 0.3477], ["Cd", "4a", 0.2812, 0.0896, 0.8408], ["Cd", "4a", 0.3153, 0.3631, 0.1486], ["P", "4a", 0.0623, 0.2703, 0.5881], ["S", "4a", 0.0202, 0.0356, 0.6605], ["S", "4a", 0.1826, 0.2598, 0.9557], ["S", "4a", 0.2398, 0.2701, 0.6402], ["S", "4a", 0.3081, 0.2533, 0.3364], ["S", "4a", 0.4933, 0.0004, 0.1366], ["S", "4a", 0.4935, 0.2544, 0.9102]], "relaxed_in": "r²SCAN", "starting_structure": "a calculated one from the Materials Cloud three-dimensional crystals database, as copied in the data set Massive Atomic Diversity"}, "ground_state": {"method": "r²SCAN", "program": "dft", "energy_above_hull_meV_per_atom": 1, "magnetic_order": "none"}, "notes_on_the_results": {"notes": ["By Löwdin's projections, S3's p orbital along the axis of Vzz holds 1.21 electrons, and the two across it 1.79 each on average; S5's p orbital along the axis of Vzz holds 1.21 electrons, and the two across it 1.78 each on average; S6's p orbital along the axis of Vzz holds 1.22 electrons, and the two across it 1.78 each on average. These counts move charge from anions to cations, so they compare only between sites with like neighbours, and to about 0.03 electron. In our tests such counts followed large changes of a gradient, but not always those of about 10%.", "Where the asymmetry is near 1, Vzz's sign and axis say little."]}, "run_times": {"this_property": ["r²SCAN single point with electric field gradients (22 atoms, 81 k-points): 17 s on 16 vCPUs (AMD EPYC).", "r²SCAN single point (22 atoms, 81 k-points): 30 s on 16 vCPUs (AMD EPYC).", "Together these used 13 vCPU-minutes."]}}